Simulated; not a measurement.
{"step": "HiPr-amd* → iPr-amd* + H*", "abbreviations": {"HiPr-amd": "N,N'-diisopropylacetamidine, C8H18N2", "iPr-amd": "N,N'-diisopropylacetamidinate, C8H17N2"}, "face": "Cu(111)", "about": "Part of a network of reactions for the thermal atomic layer deposition of Cu on itself. The slab was cut from the crystal at rev-vdW-DF2's lattice (a = 3.608 Å), and is 6.2 Å thick, with its lowest 50% of atoms held. In rev-vdW-DF2's tests of this slab with Cl, CO and an adatom, a finer k-mesh than the energies' moved an energy of adsorption by up to 0.02 eV (1.4%), a wider cell (where the site was the same) by 0.03 eV (2.2%), and more held layers by 0.04 eV (3.0%), where the percentages are of those energies' mean size.", "method": "Plane-wave PAW DFT in our DFT code. rev-vdW-DF2 made the structures and vibrations, from starts that learned potentials proposed, and r²SCAN+rVV10, optB88-vdW and RPBE are single points on those structures. optB88-vdW is close kin to rev-vdW-DF2, so their agreement shows little, and RPBE has no dispersion, so it binds large fragments too weakly. A star marks what is adsorbed. Each fragment is alone in its cell on a clean face, where a film that grows is crowded and rough. Energies are electronic, with no zero-point energy unless they say so. The slab is Cu100, with its lowest 50 atoms held, in a cell of 1.41 nm² by 25 Å, with a dipole correction. Its k-mesh is 2×2 shifted for structures and 3×3 shifted for energies, which are extrapolated from a Gaussian smearing of 0.2 eV. Each energy had a search for lower electronic states. rev-vdW-DF2's also tested for a magnet, and the other methods have spin only where it found one. Wavenumbers are with the slab held still, so by the reduced mass the stretch of a bond to one of its atoms is too low, by up to about half where that atom is much the lighter. Reactants and products are each at their lowest found, and apart, from runs that aren't among those timed here. Free molecules and solids were relaxed in rev-vdW-DF2 too, in cells and meshes of their own, and each method has one cutoff for them and the slab. Atoms count as bonded within 1.22 times the sum of their covalent radii plus 0.1 Å, and hollows of different stacking aren't told apart.", "search": "The learned potential PET-MAD began 18 scans and 40 guesses with the bonds half made, and refined the lowest, which it also tried at 24 other places. Another learned potential climbed from 32 copies of the lowest tops. DFT tried 3 of the lowest paths, and a lower one may exist. Moves between sites and conformers are taken to be faster than the step. One calculator jumped between all these structures, which is the likely cause of any warning on its trajectory's energy.", "known_errors": ["Against 15 barriers of small molecules on Ru, Rh, Ir and NiAl, derived from measurements (three are those of functionals that match molecular beams, one of them RPBE), the mean absolute error was 0.41 eV (46% of the mean size) in rev-vdW-DF2, 0.50 (55%) in r²SCAN+rVV10, 0.35 (39%) in optB88-vdW and 0.16 (18%) in RPBE. On average rev-vdW-DF2 put the 7 from the gas 0.56 eV (77%) too low, the 5 splittings on the surface 0.29 eV (31%) too low and the 3 recombinations 0.28 eV (22%) too high. In rev-vdW-DF2, 29 differences between them of over 0.2 eV (0.87 on average) were 58% off, and 86% had the right sign. So rev-vdW-DF2 missed our pass mark (0.2 eV and 25%, with differences under 50% off and 85% right in sign). RPBE met it. Trends between faces are barely tested. No measured case had a halogen, a precursor or a large ligand, or was on Mo or a silicide.", "A random 162 steps were searched again on PET-MAD alone, about three times as hard and from another seed. In rev-vdW-DF2 its top was over 0.1 eV lower (about 14% of a typical barrier) in 24, and that much higher in 11. Only 10 of the lower ones were converged saddles that lead to the products, and those were at most 0.5 eV lower.", "As a test of the program alone, VASP made r²SCAN+rVV10 single points on the same structures for 1099 steps of smaller fragments without spin. Its barriers differed from our DFT code's by a mean 0.004 eV (0.6% of their mean size), and by at most 0.03."], "outcome": "The top is a saddle that was converged on DFT's forces, with a negative curvature along its mode. DFT relaxations from its two sides gave the structures before and after it. Those could stop at 0.05 eV/Å, so either may be a shelf and no true minimum.", "top_above_the_reactants_eV": {"rev-vdW-DF2": 0.94, "r²SCAN+rVV10": 0.85, "optB88-vdW": 1.03, "RPBE": 1.33, "range": "0.48 eV, 46% of their mean size (0.18 eV without RPBE)"}, "top_above_the_free_molecule_eV": {"rev-vdW-DF2": -0.13, "r²SCAN+rVV10": -0.51, "optB88-vdW": -0.22, "RPBE": 1.8, "range": "2.31 eV, 347% of their mean size (0.38 eV without RPBE)", "signs": "differ, but only by RPBE's"}, "reaction_energy_eV": {"rev-vdW-DF2": 0.19, "r²SCAN+rVV10": -0.04, "optB88-vdW": 0.23, "RPBE": 0.55, "range": "0.59 eV, 234% of their mean size (0.27 eV without RPBE)", "signs": "differ"}, "rates": {"about": "By transition-state theory, at kT/h over the highest in free energy of the top and the two sides, with no tunnelling, diffusion or count of equivalent paths. Where two fragments meet, a constant is per site, and is to be multiplied by both coverages. The adsorbate's atoms vibrate harmonically on a rigid slab, with imaginary modes and those under 50 cm⁻¹ raised to that, which understates the entropy of what is loosely bound.", "°C": [200, 300, 400], "forward": {"rev-vdW-DF2_zero_point_change_to_the_top_eV": -0.21, "rev-vdW-DF2_prefactor_over_the_top_at_300_°C_per_s": "2.5e+12", "log10_rate_constant_per_s": {"rev-vdW-DF2": [4.5, 5.9, 7.0], "r²SCAN+rVV10": [5.5, 6.8, 7.7], "optB88-vdW": [3.6, 5.2, 6.3], "RPBE": [0.4, 2.6, 4.1], "range": [5.1, 4.2, 3.6], "range_without_RPBE": [1.9, 1.6, 1.4]}}, "backward": {"rev-vdW-DF2_zero_point_change_to_the_top_eV": -0.06, "rev-vdW-DF2_prefactor_over_the_top_at_300_°C_per_s": "1.3e+13", "log10_rate_constant_per_s": {"rev-vdW-DF2": [5.6, 7.0, 8.0], "r²SCAN+rVV10": [4.2, 5.8, 7.0], "optB88-vdW": [5.2, 6.6, 7.7], "RPBE": [5.4, 6.8, 7.8], "range": [1.4, 1.2, 1.0], "range_without_RPBE": [1.4, 1.2, 1.0]}}, "from_the_gas": {"about": "Of an ideal gas that is trapped at every collision, and then either leaves or takes this step, on 15 sites a nm².", "collisions_per_site_and_s_at_10_Pa": [6800.0, 6200.0, 5700.0], "log10_chance_per_collision": {"rev-vdW-DF2": [-3.1, -3.5, -3.8], "r²SCAN+rVV10": [0.0, -0.4, -1.0], "optB88-vdW": [-2.2, -2.7, -3.1], "RPBE": [-23.7, -20.5, -18.2], "range": [23.7, 20.1, 17.2], "range_without_RPBE": [3.1, 3.1, 2.8]}}}, "in_rev-vdW-DF2": {"apart": {"HiPr-amd*": "N to 1 Cu", "iPr-amd*": "N to 1 Cu (×2)", "H*": "H to 3 Cu"}, "along_the_path": {"before": {"eV_against_the_top_on_the_structures_mesh": -0.86, "parting_N17–H18_Å": 1.03, "bonded": "N to 1 Cu"}, "top": {"eV_against_the_top_on_the_structures_mesh": 0.0, "parting_N17–H18_Å": 1.54, "bonded": "N to 1 Cu (×2); H to 1 Cu"}, "after": {"eV_against_the_top_on_the_structures_mesh": -0.73, "parting_N17–H18_Å": 3.08, "bonded": "N to 1 Cu; N to 2 Cu; H to 3 Cu"}}, "at_the_top": {"bonds_to_the_slab_Å": {"N6–Cu(s)": [2.0], "N17–Cu(s)": [2.11], "H18–Cu(s)": [1.77]}, "own_bonds_Å": {"C1–C5": 1.51, "C5–N6": 1.32, "N6–C7": 1.48, "C7–C9": 1.53, "C7–C13": 1.53, "C5–N17": 1.36, "N17–C19": 1.48, "C19–C21": 1.53, "C19–C25": 1.53}, "bader_charge_e": -0.34, "bader_charges_e": {"C1": 0.02, "C5": 1.02, "N6": -1.1, "C7": 0.33, "C9": 0.02, "C13": 0.02, "N17": -1.05, "C19": 0.33, "C21": 0.02, "C25": 0.02}, "work_function_eV": {"clean": 5.04, "with_it": 4.0}, "d_band_centre_of_the_bonded_atoms_when_clean_eV": -2.45, "largest_move_of_a_slab_atom_Å": 0.16, "wavenumbers_cm-1": "1112i 36 45 61 63 87 97 133 137 143 165 173 204 209 230 245 267 300 308 377 405 408 431 462 570 579 675 736 769 781 861 893 895 902 928 929 961 997 1007 1035 1111 1114 1116 1119 1149 1175 1268 1270 1294 1318 1341 1347 1353 1366 1369 1394 1413 1422 1424 1431 1436 1440 1443 1449 1452 1462 1487 2683 2701 2929 2932 2936 2937 2971 2991 2998 2998 3000 3009 3011 3021 3024 3074 3110", "structure_Å": "C1 0.00 0.00 4.34; H2 0.88 0.47 4.79; H3 -0.88 0.61 4.61; H4 -0.12 -0.99 4.80; C5 0.11 -0.08 2.84; N6 -0.50 -1.03 2.15; C7 -1.22 -2.15 2.79; H8 -1.65 -2.70 1.91; C9 -0.30 -3.18 3.45; H10 -0.87 -4.10 3.66; H11 0.14 -2.84 4.40; H12 0.52 -3.44 2.77; C13 -2.45 -1.76 3.61; H14 -3.11 -2.64 3.71; H15 -3.03 -0.98 3.08; H16 -2.22 -1.40 4.62; N17 0.80 0.88 2.18; H18 1.79 0.32 1.14; C19 1.50 2.01 2.82; H20 1.87 2.59 1.93; C21 0.59 2.98 3.56; H22 -0.34 3.15 2.99; H23 0.32 2.63 4.57; H24 1.10 3.95 3.67; C25 2.79 1.65 3.57; H26 2.62 1.17 4.54; H27 3.38 2.56 3.74; H28 3.41 0.97 2.95; Cu(s) -0.61 -1.11 0.15; Cu(s) 0.61 1.12 0.09"}}, "notes": ["Whatever has over nine atoms other than H is in a wider cell than the rest. Each energy is taken against its own cell's clean slab.", "In RPBE the reactant lies above the free molecule at this structure, so that method's rates here mean little.", "No barrier was sought between the gas and its adsorbed state."], "run_times": ["a search for a fragment's poses with the learned potential PET-MAD (128 atoms): 1,609 s on 16 vCPUs (Intel Xeon).", "a search for a step's saddles with the learned potential PET-MAD (128 atoms): 1,282 s on 16 vCPUs (AMD EPYC).", "rev-vdW-DF2 search for a saddle and its ends in our DFT code, with the learned potential PET-MAD choosing the steps (128 atoms): 2,032 s on 16 vCPUs (AMD EPYC).", "rev-vdW-DF2 relaxation of a slab in our DFT code (100 atoms): 52 s on 16 vCPUs (AMD EPYC).", "rev-vdW-DF2 single point on a slab in our DFT code, with a search for lower electronic states, 3 runs (100 to 128 atoms): 39 to 1,152 s each on 16 vCPUs (AMD EPYC, Intel Xeon).", "r²SCAN+rVV10 single point on a slab in our DFT code, with a search for lower electronic states, 2 runs (100 to 128 atoms): 264 to 307 s each on 16 vCPUs (AMD EPYC).", "optB88-vdW single point on a slab in our DFT code, with a search for lower electronic states, 2 runs (100 to 128 atoms): 122 to 194 s each on 16 vCPUs (AMD EPYC, Intel Xeon).", "RPBE single point on a slab in our DFT code, with a search for lower electronic states, 2 runs (100 to 128 atoms): 98 to 118 s each on 16 vCPUs (AMD EPYC, Intel Xeon).", "searches for saddles and their ends with a learned potential, and not DFT (128 atoms): 13 s on one shared H100.", "rev-vdW-DF2 force constants of an adsorbate by finite differences in our DFT code, 5 runs (128 atoms): 995 to 2,561 s each on 16 vCPUs (AMD EPYC, Intel Xeon)."]}